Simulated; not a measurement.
{"material": "amorphous Ta₇₈Ni₂₂", "nominal_atomic_percent": {"Ni": 22.0, "Ta": 78.0}, "how_its_cells_were_made": "The learned potential PET-MAD-S 1.6 cooled 6 melts of about 100 atoms (starting temperature 2500 to 2900 K) at 20 to 23 K/ps, with its pressure corrected to DFT's, to 45% of their starting temperature, and then to 300 K in a few ps. VASP, in r²SCAN at one k-point, without spin, then relaxed each glass's atoms and volume at 0 K. So fast a quench leaves more disorder than a real glass has, and the composition may really crystallise or unmix.", "cell": "Number 2 of 6. One cell's values scatter about the glass's.", "atoms_in_the_cell": {"Ni": 22, "Ta": 78}, "structure": {"method": "A learned potential's quench, relaxed in r²SCAN by VASP.", "cubic_cell_side_angstrom": 11.881, "positions_angstrom": {"Ni": [[6.86, 11.7, 11.41], [5.99, 11.41, 7.42], [0.8, 5.95, 0.96], [6.56, 10.64, 5.1], [11.1, 2.96, 0.57], [3.51, 3.77, 3.57], [9.4, 11.74, 10.26], [2.55, 11.7, 8.35], [6.09, 8.86, 10.24], [9.9, 9.36, 9.78], [2.25, 5.16, 5.46], [2.08, 3.87, 8.82], [6.65, 8.69, 1.28], [7.56, 10.31, 9.36], [5.69, 6.49, 2.22], [0.49, 6.11, 10.6], [4.58, 8.92, 5.08], [1.73, 5.96, 3.26], [0.74, 2.24, 4.45], [3.82, 10.13, 7.06], [10.43, 7.37, 4.46], [10.78, 2.02, 2.89]], "Ta": [[4.3, 0.31, 0.8], [7.12, 11.03, 2.1], [4.31, 0.19, 5.68], [8.02, 5.49, 4.2], [6.49, 8.27, 3.78], [8.53, 9.87, 11.79], [8.44, 5.09, 9.1], [6.78, 4.64, 11.65], [2.07, 10.87, 10.69], [2.79, 1.58, 10.51], [4.99, 7.01, 11.74], [6.01, 4.14, 2.61], [2.22, 10.45, 1.71], [0.85, 7.27, 5.24], [8.82, 11.44, 4.24], [0.98, 1.79, 8.33], [2.67, 0.92, 3.37], [5.88, 3.55, 5.49], [8.72, 2.59, 10.86], [1.42, 3.85, 11.43], [7.3, 0.86, 8.99], [7.32, 1.27, 6.19], [10.04, 5.99, 6.68], [3.52, 8.01, 2.69], [8.98, 3.81, 1.79], [8.24, 7.94, 8.25], [9.68, 9.44, 2.52], [11.15, 4.08, 9.19], [0.49, 8.52, 2.69], [3.98, 4.8, 7.42], [2.23, 9.94, 4.53], [10.45, 6.84, 9.42], [10.66, 4.22, 4.38], [3.78, 2.84, 1.15], [6.03, 8.99, 7.22], [1.52, 9.36, 7.26], [8.17, 6.71, 1.63], [4.67, 10.63, 3.17], [4.21, 4.18, 10.32], [11.18, 10.06, 5.24], [10.52, 1.25, 5.6], [5.59, 1.98, 10.73], [9.83, 1.76, 8.27], [6.48, 3.56, 8.44], [1.03, 3.65, 2.45], [0.98, 6.27, 7.81], [8.76, 10.86, 7.22], [11.43, 1.27, 10.65], [10.72, 7.82, 0.26], [2.93, 2.71, 5.71], [7.93, 7.23, 10.92], [9.54, 0.53, 1.18], [3.66, 8.76, 9.4], [11.81, 11.58, 3.16], [0.63, 8.7, 9.76], [8.2, 2.4, 3.83], [5.71, 6.47, 9.09], [6.78, 6.1, 6.59], [4.38, 1.89, 8.04], [9.93, 5.16, 11.62], [10.82, 6.06, 2.45], [0.13, 3.62, 6.56], [4.6, 9.67, 0.25], [4.63, 5.88, 4.53], [1.15, 1.12, 0.96], [2.8, 6.31, 9.93], [6.98, 1.89, 1.22], [3.31, 5.46, 1.33], [8.75, 3.66, 6.45], [3.51, 7.43, 6.67], [2.05, 8.09, 0.16], [11.49, 10.47, 0.2], [4.85, 11.26, 9.64], [1.38, 0.23, 6.02], [10.82, 8.54, 7.33], [8.56, 8.51, 5.47], [5.44, 1.49, 3.56], [11.44, 11.13, 8.52]]}}, "density": {"method": "The volume that VASP's r²SCAN gave after the learned potential's quench.", "known_error": "Against 31 measured amorphous metals it was 3% high on average, and its root-mean-square error in a change was 9%.", "g_per_cm3": 15.3}, "resistivity": {"method": "Calculated by the Kubo–Greenwood formula, in r²SCAN without spin, by our plane-wave PAW DFT code, at 500 eV on a shifted 3×3×3 mesh. The formula's delta function is broadened to a half-width of 0.1 eV at 1/e of its height. The conductivity is averaged over the axes. The structure is VASP's relaxed one, with no thermal motion, so the temperature enters only by the Fermi function. Spin–orbit coupling, localisation beyond the cell, and a real sample's impurities, voids and surfaces are left out.", "known_error": "It narrowly missed our bar on 93 measured amorphous metals with under 40% of Mn, Fe and Co. It was about 10% low on average, and the root-mean-square error of the logarithm was 26% (32% among films), against 53% for one constant. By a split made afterwards, the 71 that are based on transition metals give 21% against 28%, with 83% of clearly different pairs in the right order, where our bar is 85%. All ten that measure over 300 µΩ cm came out at 0.4 to 0.7 of that. Only one of the 93 held nitrogen, and none was a boride or phosphide of an early transition metal.", "cautions": ["Some of these results are doubtful; see the notes after them."], "at_300_k_microohm_cm": 158.0, "at_other_broadenings_microohm_cm": {"0.05 eV": 169.0, "0.2 eV": 150.0, "0.4 eV": 144.0}, "notes_on_the_results": {"cautions": ["In this cell, the program found no broadening at which the conductivity is level at 300 K.", "Among the checked alloys that were calculated at 100 to 200 µΩ cm, one constant did as well as this method (22%), so a small difference from another such alloy may not be real."]}}, "density_of_states": {"method": "Our sums over the same levels, in r²SCAN without spin, by our plane-wave PAW DFT code, each broadened by exp(−x²/s²) with s = 0.15 eV, and counting both spins.", "known_error": "It wasn't checked against measurements. A measured Sommerfeld coefficient is larger than the bare one, by the electrons' coupling to vibrations and spins.", "at_the_fermi_level_per_ev_and_atom": 0.82}, "run_times": ["r²SCAN ground state and Kubo–Greenwood sums in our DFT code (100 atoms): 362 s on 16 vCPUs (AMD EPYC)."]}